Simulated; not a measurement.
{"formula": "Ni2Ga", "space_group": "C2/m", "property": "relaxed structure and formation energy", "method": {"name": "r²SCAN", "program": "dft", "known_error": "On alloys and other crystals with few anions or none in our tests, it missed measured formation enthalpies by 0.05 eV per atom and volumes by 1.5% on average. Its competing phases and elements may have used any of our builds. Put on one zero, their energies agreed within 0.13 meV per atom in nine of ten, but about one magnetic run in fifty ended in another state."}, "notes": ["A learned potential took the relaxation's first steps, and DFT finished it. No distortion of lower symmetry was looked for, except any that an order of spins or orbitals brings, so the crystal may be unstable against one.", "The hull is built from a list of measured and predicted phases of these elements, in the same method. Most of those were relaxed by a learned potential and then loosely by DFT, which in a few left the potential's cell as it was.", "In our tests the cohesive energies of 22 transition metals missed by 0.4 eV per atom on average, and a compound carries its elements' errors in proportion.", "The states at the Fermi level are averaged over about 0.1 eV.", "A label such as Ni1 counts that element's sites, in the structure's order.", "The formation energy is relative to ferromagnetic fcc Ni and α-Ga."], "structure": {"cell": {"a": 7.62, "b": 3.666, "c": 5.003, "beta": 102.85}, "sites": [["Ni", "2a", 0, 0, 0], ["Ni", "2c", 0, 0, 0.5], ["Ni", "4i", 0.3283, 0, 0.1791], ["Ga", "4i", 0.3444, 0, 0.6942]], "relaxed_in": "r²SCAN", "before_relaxation": {"source": "a calculated one from the Alexandria database", "space_group": "C2/m", "cell": {"a": 7.761, "b": 3.695, "c": 5.079, "beta": 103.35}, "sites": [["Ni", "2a", 0, 0, 0], ["Ni", "2c", 0, 0, 0.5], ["Ni", "4i", 0.3281, 0, 0.1789], ["Ga", "4i", 0.3451, 0, 0.6947]]}}, "values": {"formation_energy_eV_per_atom": -0.325, "energy_above_hull_meV_per_atom": 7, "cohesive_energy_eV_per_atom": 4.37, "band_gap_eV": 0.0, "states_at_fermi_level_per_eV_per_atom": 0.45, "unenhanced_sommerfeld_coefficient_mJ_per_K2_per_mol_of_atoms": 1.05, "density_g_per_cm3": 9.12, "volume_Å3_per_atom": 11.36, "magnetic_order": "none", "dimensions_of_bonding": 3, "is_polar": false, "nearest_neighbours_Å": {"Ni–Ga": 2.42, "Ni–Ni": 2.46}, "neighbours": {"Ni1": "8 Ni (2 at 2.46, 2 at 2.50 and 4 at 2.53 Å) and 4 Ga at 2.51 Å [cuboctahedron]", "Ni2": "6 Ga (4 at 2.49 and 2 at 2.59 Å) and 6 Ni (2 at 2.50 and 4 at 2.59 Å) [cuboctahedron]", "Ni3": "5 Ga at 2.42 to 2.55 Å and 7 Ni at 2.46 to 2.65 Å [cuboctahedron]", "Ga": "10 Ni at 2.42 to 2.59 Å and 2 Ga at 2.82 Å [cuboctahedron]"}, "lowest_mixture_of_other_formulas": [{"formula": "Ni5Ga3", "space_group": "Cmmm", "share_of_atoms": 0.667, "formation_energy_eV_per_atom": -0.359, "structure_is_from": "the Materials Project"}, {"formula": "Ni3Ga", "space_group": "Pm-3m", "share_of_atoms": 0.333, "formation_energy_eV_per_atom": -0.278, "structure_is_from": "the Materials Project"}], "energy_above_that_mixture_meV_per_atom": 7}, "notes_on_the_results": {"notes": ["Another structure of this formula, one built by analogy with a form of Pt₂Ga, in space group Pmma, lies 7 meV per atom below the crystal. That structure has a formation energy of −0.333 eV per atom and 11.3 Å³ per atom, and is listed with 24 atoms in its primitive cell. On its own mesh of k-points, that structure's gap is zero in r²SCAN.", "Another structure of this formula, one from the Materials Project in space group P6_3/mmc, lies 24 meV per atom above the crystal.", "No lower state came from starting with parallel or opposed spins."]}, "run_times": {"relaxation_and_ground_state": ["The learned potential PET-OMat, first guess at the structure, which DFT may not use (6 atoms): 10 s on 4 vCPUs (AMD EPYC).", "r²SCAN single point, 9 runs (6 atoms): from 11 s (144 k-points, spin-polarised) to 37 s (1,470 k-points) on 4 vCPUs (Intel Xeon), summing to 3.2 min.", "r²SCAN single point, 3 runs (12 atoms, 240 k-points, spin-polarised, light settings): 8 to 22 s each on 16 vCPUs, summing to 43 s.", "r²SCAN relaxation (6 atoms, 576 k-points, 6 steps): 8 s on 16 vCPUs (AMD EPYC).", "r²SCAN single point with band energies (6 atoms, 648 k-points, bands at 871 k-points): 13 s on 16 vCPUs (Intel Xeon).", "Together these used 31 vCPU-minutes."]}}